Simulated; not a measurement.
{"formula": "NaTlSn2F6", "space_group": "R3", "property": "one free layer's structure and bands, and the energy to peel it off the crystal", "method": {"name": "r²SCAN+rVV10", "program": "dft", "known_error": "In our tests its exfoliation energies lay within the wide scatter of measurements for three crystals and 35% under the one measurement for a fourth, the gaps of 11 monolayers were on average a fifth narrower than tunnelling spectra give on a substrate (which itself narrows them), and the ionisation energies of three dichalcogenides were within 0.15 eV of the usual values on a substrate, so that with the narrow gaps their affinities came out 0.4 to 0.6 eV too large, while wide-gap BN's ionisation energy was 1.5 eV too small."}, "notes": ["A layer's two faces differ, and the crystal's layers all point one way, so the free layer's energy includes that of the field across it, which the crystal lacks.", "The layer is polar, so its ionisation energies and affinities are for its lower face and then its upper one, by the heights in its structure.", "The layer's values leave out spin–orbit coupling, which can narrow a gap by up to about 1 eV, and move its edges, where they have Tl states.", "The layer was relaxed with about 14 Å of vacuum between its images, keeping its symmetry, and wasn't tested for distortions or unstable vibrations. Its cell is converged to about 0.3% by its stress, with any steps made between relaxations in fixed cells.", "The space group and the ground state are the bulk crystal's, as are the sizes of the errors in the later notes, though their warnings about the method hold for the layer too.", "The remaining notes are on the crystal's structure and ground state.", "Without spin–orbit coupling, the gap in r²SCAN+rVV10 of a halide of Tl or Pb is typically about 10% too narrow.", "With spin–orbit coupling a gap in r²SCAN+rVV10 is usually too narrow, so it needn't be nearer the real one than the gap without."], "caution": "Some of these results are doubtful; see the notes after them.", "values": {"exfoliation_energy_meV_per_Å2": 12.8, "exfoliation_energy_meV_per_atom": 42, "layer_band_gap_eV": 4.22, "layer_gap_is_direct": true, "layer_valence_top_at": "K", "layer_conduction_bottom_at": "K", "layer_ionisation_energy_eV": [5.66, 6.25], "layer_electron_affinity_eV": [1.44, 2.02], "layer_step_in_vacuum_level_eV": 0.58, "layer_magnetic_order": "none", "layer_thickness_between_outermost_nuclei_Å": 3.8, "layer_strain_when_freed_percent": -0.6, "layer_spacing_in_the_crystal_Å": 5.75, "shortest_contact_between_layers_Å": 3.18}, "structure": {"free_layer": {"layer_group_in_its_standard_setting": "p3", "cell": {"a": 6.154, "b": 6.154, "gamma": 120.0}, "columns": ["element", "x", "y", "height_Å"], "atoms": [["Na", 0.0, 0.0, 0.463], ["Tl", 0.3333, 0.6667, 1.899], ["Sn", 0.3333, 0.6667, -1.899], ["Sn", 0.6667, 0.3333, 0.194], ["F", 0.1418, 0.7693, -0.649], ["F", 0.2307, 0.3725, -0.649], ["F", 0.6276, 0.8582, -0.649], ["F", 0.371, 0.1247, 1.457], ["F", 0.7536, 0.629, 1.457], ["F", 0.8753, 0.2464, 1.457]], "relaxed_in": "r²SCAN+rVV10"}, "bulk_crystal": {"cell": {"a": 6.191, "c": 17.25}, "sites": [["Na", "3a", 0, 0, 0], ["Tl", "3a", 0, 0, 0.4191], ["Sn", "3a", 0, 0, 0.2031], ["Sn", "3a", 0, 0, 0.6544], ["F", "9b", 0.0401, 0.4578, 0.3953], ["F", "9b", 0.1295, 0.7511, 0.9453]], "relaxed_in": "r²SCAN+rVV10", "starting_structure": "a calculated one from the Alexandria database"}}, "ground_state": {"method": "r²SCAN+rVV10", "program": "dft", "energy_above_hull_meV_per_atom": 48, "magnetic_order": "none"}, "notes_on_the_results": {"notes": ["Where the edges lie is less sure than the gap, since other valleys may come close.", "The layer's gap in HSE06 isn't given, since that is set up only for a layer with a gap of its own whose two faces' vacuum levels differ by under 0.5 eV.", "In the DFT code's r²SCAN+rVV10, with no dipole correction, the layer's gap is 4.07 eV with spin–orbit coupling and 4.25 eV without. Without the dipole correction, the field of the layer's images can move both these results, so neither can be set against the 4.22 eV that it has with that correction.", "The gap with spin–orbit coupling isn't given as a value, since its run lacks a dipole correction.", "The shortest contact between the crystal's layers is Sn–F, which may be partly a chemical bond, unlike those in the van der Waals crystals of our tests."]}, "run_times": {"this_property": ["r²SCAN+rVV10 single point, 8 runs (10 atoms): from 12 s (16 k-points, cell with vacuum) to 28 s (80 k-points) on 4 vCPUs (Intel Xeon), summing to 2.9 min.", "r²SCAN+rVV10 relaxation in a fixed cell, 3 runs (10 atoms, 16 k-points, cell with vacuum): from 23 s to 33 s (both of those: 6 steps) on 4 vCPUs (Intel Xeon), summing to 89 s.", "r²SCAN+rVV10 single point with band energies, 4 runs (10 atoms, 16 k-points, cell with vacuum): from 19 s to 33 s (both of those: bands at 14 k-points) on 4 vCPUs (Intel Xeon), summing to 1.8 min.", "r²SCAN+rVV10+SOC single point with band energies, 2 runs (10 atoms, 12 k-points, cell with vacuum): 14 s (bands at 9 k-points) and 18 s (with a search for the band edges over many further k-points) on 16 vCPUs (Intel Xeon).", "Together these used 33 vCPU-minutes."]}}